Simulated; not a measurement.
{"pair": "P–Cr", "atomic_numbers": [15, 24], "series": ["Short-range repulsion between P and another atom", "Short-range repulsion between Cr and another atom"], "about": "The energy of two neutral atoms as they're pushed together, over that of the separate atoms in the same method. It sets how an ion scatters and slows in plasma etching, sputtering and implantation. Each value is that of the lowest electronic state found with the nuclei at rest. A real collision can be too fast to stay in that state, and can eject electrons, and in a solid the neighbours change the last few eV.", "method": "All-electron calculations in PySCF, spin-unrestricted, with scalar relativity (spin-free X2C), Gaussian nuclei, density fitting and no spin–orbit coupling. The basis is Dyall's uncontracted all-electron triple-zeta one, to which we added even-tempered diffuse functions, and d and f functions in its gaps. It has no counterpoise correction. Of the functionals, r²SCAN is the main one, and only ωB97M-V has a term for dispersion.", "search": "At each distance r²SCAN searched the spins and the numbers of filled σ, π, δ and φ orbitals, in the like double-zeta basis, with real orbitals and the symmetry C2v. It moved one electron at a time, tried the neighbouring distances' configurations and orbitals, and tried opposite spins on the two atoms. The other methods ranked up to twelve of its configurations within 2 eV of its lowest, in that basis. Its own lowest few and each of theirs were then run in the triple-zeta basis, where each method gives its lowest. They all start from r²SCAN's orbitals, so they can miss a state that it puts higher or lacks, as where Hartree–Fock would part the two spins further, or slide into another of the same symmetry. No solution's stability was tested, so one may be a saddle point, and too high. For each free atom, up to eight within 2 eV were run in every method. A d-block atom was also run from every high-spin filling of its s and d orbitals, and of their hybrids. Under about 100 eV, Hartree–Fock then made a like search of its own for the pair, and gives the lower of its two results. MP2 and CCSD(T) weren't run on that search's states.", "correlated_methods": "CCSD(T) is unrestricted MP2 in the triple-zeta basis, plus the difference between CCSD(T) and MP2 in the double-zeta one, without its highest empty orbitals. For the pair it's the lowest over the configurations that are lowest in r²SCAN, ωB97M-V or MP2. A run with an amplitude over 0.6 has broken down, and isn't counted, for the pair or for an atom. CCSD(T) also needs the same Hartree–Fock determinant in both bases. So under 100 eV it isn't given where a jump in the difference between their MP2 correlation energies suggests otherwise, as at about 0.2% of points. MP2 and CCSD(T) correlate the outer 35 of the 39 electrons, and are given only at distances where a gap still lies between those and the rest. In MP2 tests of four heavy pairs that freeze shallow shells, that raised the repulsion by up to 4% at 20 to 110 eV, and by up to 16% at a few eV.", "formulas": "ZBL, Kr–C and Molière aren't calculations of this pair. They're the general screened Coulomb formulas that simulators of sputtering and implantation use, with the last two on Firsov's screening length, as in SDTrimSP's manual (Mutzke et al., report IPP 2019-02).", "numerical_checks": "A sample of 89 pairs was searched again, about twice as widely. Atoms with open d shells are the hardest to search, and there is one such atom in 39 of those pairs, and two in 14. Of the sample's 1845 distances, the second search was over 0.05 eV lower at 5 (at worst by 0.08 eV, for Mg–La at 2.2 Å, or 4% of its energy of 2.11 eV), and the first at 4 (at worst by 0.12 eV, for Br–Zr at 2 Å, or 7.1% of its energy of -1.67 eV). At 24 test geometries of 12 pairs, a much finer grid, exact integrals on the same density, and dropping fewer nearly dependent functions each moved r²SCAN's repulsion by at most 0.004 eV, and at most 0.7%.", "lab_check": "This sort of pair hasn't been checked against measurements, which we have only for pairs of noble gases. Pairs of noble gases missed our check against 26 curves of 14 pairs, which were fitted to the scattering of fast beams between 1954 and 1974, and mostly come from one review (Leonas, Sov. Phys. Usp. 15, 266 (1973)). At the middles of those curves, from 0.4 to 78 eV, r²SCAN's closest approach is off by a mean 5.4% (the mark was 5%, the signed mean is +3.7% and the worst 13%), CCSD(T)'s by 5.4% and the ZBL formula's by 9.7%. In its changes between pairs, of a mean 0.61 Å, r²SCAN is off by 21% (the mark was a third), with the right sign in 219 of the 222 over 0.1 Å.", "doubts": ["Some of these results are doubtful; see the notes after them."], "free_atoms_in_r²SCAN": {"P": {"spin": 3, "highest_filled_level_eV": -6.68}, "Cr": {"spin": 6, "highest_filled_level_eV": -3.82}}, "energies_eV": [{"distance_Å": 0.2, "r²SCAN": 6985.2, "LDA": 6969.9, "PBE0": 6982.4, "ωB97M-V": 6985.7, "Hartree–Fock": 6991.3, "MP2": 6983.8, "CCSD(T)": 6984.4, "ZBL": 6936.5, "Kr–C": 7119.2, "Molière": 6875.0}, {"distance_Å": 0.25, "r²SCAN": 4475.2, "LDA": 4460.9, "PBE0": 4472.4, "ωB97M-V": 4475.3, "Hartree–Fock": 4481.3, "MP2": 4474.0, "CCSD(T)": 4474.6, "ZBL": 4334.0, "Kr–C": 4511.7, "Molière": 4422.0}, {"distance_Å": 0.3, "r²SCAN": 2965.3, "LDA": 2953.8, "PBE0": 2963.4, "ωB97M-V": 2965.5, "Hartree–Fock": 2971.9, "MP2": 2964.8, "CCSD(T)": 2965.8, "ZBL": 2862.1, "Kr–C": 3023.9, "Molière": 3033.3}, {"distance_Å": 0.35, "r²SCAN": 2010.1, "LDA": 2000.7, "PBE0": 2008.6, "ωB97M-V": 2010.1, "Hartree–Fock": 2014.9, "MP2": 2008.8, "CCSD(T)": 2009.6, "ZBL": 1969.1, "Kr–C": 2108.1, "Molière": 2178.2}, {"distance_Å": 0.4, "r²SCAN": 1411.4, "LDA": 1403.1, "PBE0": 1410.2, "ωB97M-V": 1411.2, "Hartree–Fock": 1416.0, "MP2": 1409.9, "CCSD(T)": 1410.7, "ZBL": 1398.6, "Kr–C": 1513.8, "Molière": 1617.2}, {"distance_Å": 0.45, "r²SCAN": 1023.9, "LDA": 1015.7, "PBE0": 1023.1, "ωB97M-V": 1023.6, "Hartree–Fock": 1030.0, "MP2": 1023.1, "CCSD(T)": 1023.9, "ZBL": 1019.4, "Kr–C": 1112.8, "Molière": 1230.7}, {"distance_Å": 0.5, "r²SCAN": 761.9, "LDA": 753.9, "PBE0": 761.2, "ωB97M-V": 761.7, "Hartree–Fock": 769.6, "MP2": 761.2, "CCSD(T)": 762.4, "ZBL": 759.0, "Kr–C": 833.9, "Molière": 954.2}, {"distance_Å": 0.6, "r²SCAN": 450.5, "LDA": 443.6, "PBE0": 450.0, "ωB97M-V": 450.3, "Hartree–Fock": 457.3, "MP2": 450.6, "CCSD(T)": 451.3, "ZBL": 442.7, "Kr–C": 490.5, "Molière": 596.9}, {"distance_Å": 0.7, "r²SCAN": 282.5, "LDA": 277.4, "PBE0": 282.2, "ωB97M-V": 282.4, "Hartree–Fock": 288.1, "MP2": 282.2, "CCSD(T)": 283.0, "ZBL": 271.8, "Kr–C": 303.0, "Molière": 387.1}, {"distance_Å": 0.8, "r²SCAN": 173.0, "LDA": 168.5, "PBE0": 172.8, "ωB97M-V": 172.7, "Hartree–Fock": 178.0, "MP2": 171.9, "CCSD(T)": 173.2, "ZBL": 173.4, "Kr–C": 194.4, "Molière": 257.2}, {"distance_Å": 0.9, "r²SCAN": 103.9, "LDA": 100.3, "PBE0": 104.1, "ωB97M-V": 104.0, "Hartree–Fock": 108.9, "MP2": 102.5, "CCSD(T)": 104.4, "ZBL": 114.0, "Kr–C": 128.5, "Molière": 173.9}, {"distance_Å": 1.0, "r²SCAN": 63.55, "LDA": 60.01, "PBE0": 63.89, "ωB97M-V": 63.54, "Hartree–Fock": 68.45, "MP2": 62.77, "CCSD(T)": 63.84, "ZBL": 76.73, "Kr–C": 86.92, "Molière": 119.1}, {"distance_Å": 1.1, "r²SCAN": 40.05, "LDA": 36.87, "PBE0": 40.22, "ωB97M-V": 39.72, "Hartree–Fock": 44.72, "MP2": 39.56, "CCSD(T)": 40.25, "ZBL": 52.68, "Kr–C": 59.91, "Molière": 82.47}, {"distance_Å": 1.2, "r²SCAN": 25.38, "LDA": 22.52, "PBE0": 25.58, "ωB97M-V": 25.15, "Hartree–Fock": 29.93, "MP2": 24.79, "CCSD(T)": 25.44, "ZBL": 36.79, "Kr–C": 41.9, "Molière": 57.57}, {"distance_Å": 1.3, "r²SCAN": 15.94, "LDA": 13.39, "PBE0": 16.06, "ωB97M-V": 15.66, "Hartree–Fock": 20.56, "MP2": 15.85, "CCSD(T)": 16.07, "ZBL": 26.09, "Kr–C": 29.66, "Molière": 40.47}, {"distance_Å": 1.4, "r²SCAN": 9.339, "LDA": 7.062, "PBE0": 9.61, "ωB97M-V": 9.297, "Hartree–Fock": 14.39, "MP2": 9.523, "CCSD(T)": 9.549, "ZBL": 18.75, "Kr–C": 21.19, "Molière": 28.62}, {"distance_Å": 1.5, "r²SCAN": 4.883, "LDA": 2.773, "PBE0": 5.248, "ωB97M-V": 5.033, "Hartree–Fock": 10.08, "MP2": 4.854, "CCSD(T)": 5.105, "ZBL": 13.66, "Kr–C": 15.26, "Molière": 20.34}, {"distance_Å": 1.6, "r²SCAN": 1.945, "LDA": -0.016, "PBE0": 2.345, "ωB97M-V": 2.212, "Hartree–Fock": 6.735, "MP2": 3.163, "CCSD(T)": 2.317, "ZBL": 10.06, "Kr–C": 11.06, "Molière": 14.52}, {"distance_Å": 1.8, "r²SCAN": -1.086, "LDA": -2.747, "PBE0": -0.711, "ωB97M-V": -0.766, "Hartree–Fock": 2.764, "MP2": -0.048, "CCSD(T)": -0.792, "ZBL": 5.64, "Kr–C": 5.895, "Molière": 7.488}, {"distance_Å": 2.0, "r²SCAN": -2.113, "LDA": -3.433, "PBE0": -1.827, "ωB97M-V": -1.846, "Hartree–Fock": 0.836, "MP2": -1.221, "CCSD(T)": -1.811, "ZBL": 3.282, "Kr–C": 3.192, "Molière": 3.909}], "closest_approach": {"about": "The turning point of a head-on collision with that energy in the centre-of-mass frame, by interpolating each method's energies.", "values": [{"energy_eV": 1, "distance_Å": {"r²SCAN": 1.645, "LDA": 1.557, "PBE0": 1.666, "ωB97M-V": 1.661, "Hartree–Fock": 1.973, "MP2": 1.716, "CCSD(T)": 1.663, "ZBL": 2.484, "Kr–C": 2.388, "Molière": 2.429}, "formulas'_errors_in_%_of_r²SCAN's_distance": {"ZBL": 51.0, "Kr–C": 45.2, "Molière": 47.7}, "of_the_methods_but_Hartree–Fock": {"spread_in_%_of_r²SCAN's_distance": 9.6, "against_ZBL": "all stop the atoms closer together"}}, {"energy_eV": 3, "distance_Å": {"r²SCAN": 1.559, "LDA": 1.493, "PBE0": 1.573, "ωB97M-V": 1.567, "Hartree–Fock": 1.784, "MP2": 1.609, "CCSD(T)": 1.571, "ZBL": 2.034, "Kr–C": 2.02, "Molière": 2.082}, "formulas'_errors_in_%_of_r²SCAN's_distance": {"ZBL": 30.5, "Kr–C": 29.6, "Molière": 33.6}, "of_the_methods_but_Hartree–Fock": {"spread_in_%_of_r²SCAN's_distance": 7.4, "against_ZBL": "all stop the atoms closer together"}}, {"energy_eV": 10, "distance_Å": {"r²SCAN": 1.388, "LDA": 1.349, "PBE0": 1.393, "ωB97M-V": 1.387, "Hartree–Fock": 1.502, "MP2": 1.391, "CCSD(T)": 1.392, "ZBL": 1.602, "Kr–C": 1.632, "Molière": 1.712}, "formulas'_errors_in_%_of_r²SCAN's_distance": {"ZBL": 15.4, "Kr–C": 17.5, "Molière": 23.3}, "of_the_methods_but_Hartree–Fock": {"spread_in_%_of_r²SCAN's_distance": 3.2, "against_ZBL": "all stop the atoms closer together"}}, {"energy_eV": 30, "distance_Å": {"r²SCAN": 1.163, "LDA": 1.142, "PBE0": 1.165, "ωB97M-V": 1.162, "Hartree–Fock": 1.199, "MP2": 1.159, "CCSD(T)": 1.164, "ZBL": 1.259, "Kr–C": 1.297, "Molière": 1.386}, "formulas'_errors_in_%_of_r²SCAN's_distance": {"ZBL": 8.2, "Kr–C": 11.5, "Molière": 19.2}, "of_the_methods_but_Hartree–Fock": {"spread_in_%_of_r²SCAN's_distance": 1.9, "against_ZBL": "all stop the atoms closer together"}}, {"energy_eV": 100, "distance_Å": {"r²SCAN": 0.908, "LDA": 0.901, "PBE0": 0.908, "ωB97M-V": 0.908, "Hartree–Fock": 0.918, "MP2": 0.905, "CCSD(T)": 0.909, "ZBL": 0.932, "Kr–C": 0.964, "Molière": 1.047}, "formulas'_errors_in_%_of_r²SCAN's_distance": {"ZBL": 2.7, "Kr–C": 6.1, "Molière": 15.4}, "of_the_methods_but_Hartree–Fock": {"spread_in_%_of_r²SCAN's_distance": 0.9, "against_ZBL": "all stop the atoms closer together"}}, {"energy_eV": 300, "distance_Å": {"r²SCAN": 0.687, "LDA": 0.683, "PBE0": 0.687, "ωB97M-V": 0.687, "Hartree–Fock": 0.691, "MP2": 0.687, "CCSD(T)": 0.688, "ZBL": 0.679, "Kr–C": 0.702, "Molière": 0.762}, "formulas'_errors_in_%_of_r²SCAN's_distance": {"ZBL": -1.2, "Kr–C": 2.2, "Molière": 10.9}, "of_the_methods_but_Hartree–Fock": {"spread_in_%_of_r²SCAN's_distance": 0.6, "against_ZBL": "all stop the atoms farther apart"}}, {"energy_eV": 1000, "distance_Å": {"r²SCAN": 0.4539, "LDA": 0.4525, "PBE0": 0.4537, "ωB97M-V": 0.4538, "Hartree–Fock": 0.4549, "MP2": 0.4537, "CCSD(T)": 0.4539, "ZBL": 0.4532, "Kr–C": 0.4682, "Molière": 0.4906}, "formulas'_errors_in_%_of_r²SCAN's_distance": {"ZBL": -0.2, "Kr–C": 3.2, "Molière": 8.1}, "of_the_methods_but_Hartree–Fock": {"spread_in_%_of_r²SCAN's_distance": 0.3, "against_ZBL": "they disagree on the sign"}}, {"energy_eV": 3000, "distance_Å": {"r²SCAN": 0.2985, "LDA": 0.2981, "PBE0": 0.2985, "ωB97M-V": 0.2985, "Hartree–Fock": 0.2988, "MP2": 0.2985, "CCSD(T)": 0.2986, "ZBL": 0.294, "Kr–C": 0.301, "Molière": 0.3016}, "formulas'_errors_in_%_of_r²SCAN's_distance": {"ZBL": -1.5, "Kr–C": 0.8, "Molière": 1.0}, "of_the_methods_but_Hartree–Fock": {"spread_in_%_of_r²SCAN's_distance": 0.2, "against_ZBL": "all stop the atoms farther apart"}}]}, "momentum_transfer_cross_section": {"about": "The classical scattering integral of 1 − cos θ over the impact area, at that energy in the centre-of-mass frame, by our own quadrature. A calculated curve counts only where it's positive, so the pair's attraction is left out. The nuclear stopping is the energy that the moving atom loses to one at rest, integrated over the impact area, and so is that area times half its loss in a head-on collision. It's for the elements' mean masses, and leaves out electronic stopping.", "values": [{"energy_eV": 100, "area_Å²": {"r²SCAN": 3.05, "LDA": 2.99, "PBE0": 3.05, "ωB97M-V": 3.04, "MP2": 3.02, "CCSD(T)": 3.05, "ZBL": 3.3, "Kr–C": 3.53, "Molière": 4.13}, "formulas'_errors_in_%_of_r²SCAN's_area": {"ZBL": 8.3, "Kr–C": 15.8, "Molière": 35.6}, "nuclear_stopping": {"P on Cr": {"energy_in_the_laboratory_eV": 160, "eV_Å²": {"r²SCAN": 228.0, "ZBL": 247.0}}, "Cr on P": {"energy_in_the_laboratory_eV": 268, "eV_Å²": {"r²SCAN": 382.0, "ZBL": 414.0}}}}, {"energy_eV": 300, "area_Å²": {"r²SCAN": 1.83, "LDA": 1.81, "PBE0": 1.83, "ωB97M-V": 1.83, "MP2": 1.82, "CCSD(T)": 1.83, "ZBL": 1.82, "Kr–C": 1.95, "Molière": 2.31}, "formulas'_errors_in_%_of_r²SCAN's_area": {"ZBL": -0.7, "Kr–C": 6.3, "Molière": 26.1}, "nuclear_stopping": {"P on Cr": {"energy_in_the_laboratory_eV": 479, "eV_Å²": {"r²SCAN": 410.0, "ZBL": 407.0}}, "Cr on P": {"energy_in_the_laboratory_eV": 804, "eV_Å²": {"r²SCAN": 689.0, "ZBL": 684.0}}}}, {"energy_eV": 1000, "area_Å²": {"r²SCAN": 0.865, "LDA": 0.859, "PBE0": 0.864, "ωB97M-V": 0.865, "MP2": 0.865, "CCSD(T)": 0.866, "ZBL": 0.852, "Kr–C": 0.912, "Molière": 1.04}, "formulas'_errors_in_%_of_r²SCAN's_area": {"ZBL": -1.5, "Kr–C": 5.4, "Molière": 20.2}, "nuclear_stopping": {"P on Cr": {"energy_in_the_laboratory_eV": 1596, "eV_Å²": {"r²SCAN": 646.0, "ZBL": 636.0}}, "Cr on P": {"energy_in_the_laboratory_eV": 2679, "eV_Å²": {"r²SCAN": 1080.0, "ZBL": 1070.0}}}}, {"energy_eV": 3000, "area_Å²": {"r²SCAN": 0.388, "LDA": 0.387, "PBE0": 0.388, "ωB97M-V": 0.388, "MP2": 0.388, "CCSD(T)": 0.388, "ZBL": 0.381, "Kr–C": 0.404, "Molière": 0.425}, "formulas'_errors_in_%_of_r²SCAN's_area": {"ZBL": -1.8, "Kr–C": 4.1, "Molière": 9.5}, "nuclear_stopping": {"P on Cr": {"energy_in_the_laboratory_eV": 4787, "eV_Å²": {"r²SCAN": 870.0, "ZBL": 854.0}}, "Cr on P": {"energy_in_the_laboratory_eV": 8036, "eV_Å²": {"r²SCAN": 1460.0, "ZBL": 1430.0}}}}]}, "electronic_states": {"about": "In r²SCAN. The screening is the energy as a share of the bare nuclei's repulsion. The spin is the excess of electrons with one spin over those with the other, or 2S. Where S² is well over S(S + 1), the determinant mixes several spin states, and its spin needn't be the true ground state's. Other methods' spins are given where their lowest configuration's differs. A dipole is positive if the second atom's end is. The next configuration's energy is over the lowest's, and is given only where one that was run lies within 1 eV. It has to differ in its numbers of σ, π, δ or φ electrons, or of doubly filled orbitals.", "values": [{"distance_Å": 0.2, "screening": 0.269, "electrons": "18 σ, 17 π, 4 δ", "spin": 1, "S²": 0.77, "highest_filled_level_eV": -4.56, "dipole_D": -2.28, "next_configuration_eV": 0.7, "starts_tried": 8}, {"distance_Å": 0.25, "screening": 0.216, "electrons": "18 σ, 17 π, 4 δ", "spin": 1, "S²": 0.8, "highest_filled_level_eV": -3.8, "dipole_D": -3.08, "starts_tried": 13}, {"distance_Å": 0.3, "screening": 0.172, "electrons": "19 σ, 16 π, 4 δ", "spin": 1, "S²": 0.75, "highest_filled_level_eV": -5.41, "dipole_D": 2.02, "starts_tried": 8}, {"distance_Å": 0.35, "screening": 0.136, "electrons": "19 σ, 16 π, 4 δ", "spin": 1, "S²": 0.75, "highest_filled_level_eV": -5.25, "dipole_D": 1.96, "starts_tried": 7}, {"distance_Å": 0.4, "screening": 0.109, "electrons": "19 σ, 16 π, 4 δ", "spin": 1, "S²": 0.75, "highest_filled_level_eV": -5.29, "dipole_D": 1.96, "starts_tried": 6}, {"distance_Å": 0.45, "screening": 0.0889, "electrons": "19 σ, 16 π, 4 δ", "spin": 1, "S²": 0.76, "highest_filled_level_eV": -4.9, "dipole_D": 1.12, "starts_tried": 7}, {"distance_Å": 0.5, "screening": 0.0735, "electrons": "18 σ, 17 π, 4 δ", "spin": 1, "S²": 0.76, "highest_filled_level_eV": -2.95, "dipole_D": 4.12, "next_configuration_eV": 0.17, "starts_tried": 10}, {"distance_Å": 0.6, "screening": 0.0521, "electrons": "18 σ, 17 π, 4 δ", "spin": 1, "S²": 1.02, "highest_filled_level_eV": -4.47, "dipole_D": 2.2, "next_configuration_eV": 0.85, "starts_tried": 10}, {"distance_Å": 0.7, "screening": 0.0381, "electrons": "18 σ, 17 π, 4 δ", "spin": 1, "S²": 1.46, "highest_filled_level_eV": -5.13, "dipole_D": 1.72, "spin_in_other_methods": {"PBE0": 3, "Hartree–Fock": 3, "MP2": 3, "CCSD(T)": 3}, "next_configuration_eV": 0.06, "starts_tried": 18}, {"distance_Å": 0.8, "screening": 0.0267, "electrons": "18 σ, 18 π, 3 δ", "spin": 3, "S²": 3.76, "highest_filled_level_eV": -4.8, "dipole_D": 1.77, "spin_in_other_methods": {"LDA": 1, "ωB97M-V": 1, "MP2": 1, "CCSD(T)": 1}, "next_configuration_eV": 0.08, "starts_tried": 25}, {"distance_Å": 0.9, "screening": 0.018, "electrons": "19 σ, 17 π, 3 δ", "spin": 3, "S²": 3.76, "highest_filled_level_eV": -3.85, "dipole_D": 2.2, "spin_in_other_methods": {"LDA": 1, "Hartree–Fock": 5, "MP2": 1}, "next_configuration_eV": 0.53, "starts_tried": 22}, {"distance_Å": 1.0, "screening": 0.0123, "electrons": "20 σ, 16 π, 3 δ", "spin": 1, "S²": 0.78, "highest_filled_level_eV": -3.41, "dipole_D": 2.52, "spin_in_other_methods": {"PBE0": 5, "Hartree–Fock": 5}, "next_configuration_eV": 0.2, "starts_tried": 24}, {"distance_Å": 1.1, "screening": 0.0085, "electrons": "20 σ, 17 π, 2 δ", "spin": 3, "S²": 3.9, "highest_filled_level_eV": -3.44, "dipole_D": 2.11, "spin_in_other_methods": {"LDA": 1, "Hartree–Fock": 5, "MP2": 5}, "next_configuration_eV": 0.04, "starts_tried": 19}, {"distance_Å": 1.2, "screening": 0.00587, "electrons": "21 σ, 16 π, 2 δ", "spin": 3, "S²": 3.79, "highest_filled_level_eV": -3.86, "dipole_D": -0.51, "spin_in_other_methods": {"Hartree–Fock": 5}, "next_configuration_eV": 0.01, "starts_tried": 33}, {"distance_Å": 1.3, "screening": 0.004, "electrons": "21 σ, 16 π, 2 δ", "spin": 3, "S²": 3.78, "highest_filled_level_eV": -3.57, "dipole_D": 0.51, "spin_in_other_methods": {"Hartree–Fock": 5}, "next_configuration_eV": 0.24, "starts_tried": 35}, {"distance_Å": 1.4, "screening": 0.00252, "electrons": "21 σ, 16 π, 2 δ", "spin": 3, "S²": 3.8, "highest_filled_level_eV": -4.28, "dipole_D": 1.25, "spin_in_other_methods": {"Hartree–Fock": 5}, "next_configuration_eV": 0.86, "starts_tried": 25}, {"distance_Å": 1.5, "screening": 0.00141, "electrons": "21 σ, 16 π, 2 δ", "spin": 3, "S²": 3.83, "highest_filled_level_eV": -4.69, "dipole_D": 1.91, "starts_tried": 25}, {"distance_Å": 1.6, "screening": 0.0006, "electrons": "21 σ, 16 π, 2 δ", "spin": 3, "S²": 3.9, "highest_filled_level_eV": -4.86, "dipole_D": 2.44, "starts_tried": 25}, {"distance_Å": 1.8, "screening": -0.000377, "electrons": "21 σ, 16 π, 2 δ", "spin": 3, "S²": 4.24, "highest_filled_level_eV": -5.12, "dipole_D": 3.24, "starts_tried": 27}, {"distance_Å": 2.0, "screening": -0.000815, "electrons": "21 σ, 16 π, 2 δ", "spin": 3, "S²": 4.77, "highest_filled_level_eV": -5.26, "dipole_D": 3.73, "starts_tried": 27}]}, "convergence_with_the_basis": [{"distance_Å": 0.3, "r²SCAN_eV": {"double_zeta": 2995.0, "triple_zeta": 2965.3, "quadruple_zeta": 2963.5}, "triple_over_quadruple_in_%": 0.1}, {"distance_Å": 0.7, "r²SCAN_eV": {"double_zeta": 286.7, "triple_zeta": 282.5, "quadruple_zeta": 282.1}, "triple_over_quadruple_in_%": 0.1}, {"distance_Å": 1.2, "r²SCAN_eV": {"double_zeta": 25.67, "triple_zeta": 25.38, "quadruple_zeta": 25.35}, "triple_over_quadruple_in_%": 0.1}, {"distance_Å": 1.6, "r²SCAN_eV": {"double_zeta": 1.939, "triple_zeta": 1.945, "quadruple_zeta": 1.934}, "triple_over_quadruple_in_%": 0.6}], "against_VASP": {"about": "How close VASP's PAW files can come. These are other runs than those above: r²SCAN without spin and with Fermi smearing of 0.3 eV, for the pair and its atoms, so that both codes treat spin and occupations alike. The values are free energies. VASP had its PBE-made files, a cubic box of 11 Å and the stated cutoff. Its error is against PySCF with all electrons, and includes those of its frozen cores, its overlapping spheres, its cutoff and its box, and that of PySCF's basis. The box's reached 3.5% in tests with Cs, at 3 eV. VASP's error is given as a percentage only where the all-electron repulsion is over 3 eV. A null is a run that didn't converge or finish, as VASP's may not where its spheres overlap far.", "values": [{"distance_Å": 0.8, "all_electrons_eV": 166.9, "VASP_eV": {"P and Cr at 400 eV": 62.31, "P and Cr_pv at 400 eV": 90.98, "P_h and Cr_sv_GW at 900 eV": 114.4}, "error_in_%": {"P and Cr at 400 eV": -62.7, "P and Cr_pv at 400 eV": -45.5, "P_h and Cr_sv_GW at 900 eV": -31.4}}, {"distance_Å": 0.9, "all_electrons_eV": 98.21, "VASP_eV": {"P and Cr at 400 eV": 42.66, "P and Cr_pv at 400 eV": 56.58, "P_h and Cr_sv_GW at 900 eV": 75.05}, "error_in_%": {"P and Cr at 400 eV": -56.6, "P and Cr_pv at 400 eV": -42.4, "P_h and Cr_sv_GW at 900 eV": -23.6}}, {"distance_Å": 1.0, "all_electrons_eV": 57.73, "VASP_eV": {"P and Cr at 400 eV": 29.86, "P and Cr_pv at 400 eV": 36.31, "P_h and Cr_sv_GW at 900 eV": 48.94}, "error_in_%": {"P and Cr at 400 eV": -48.3, "P and Cr_pv at 400 eV": -37.1, "P_h and Cr_sv_GW at 900 eV": -15.2}}, {"distance_Å": 1.1, "all_electrons_eV": 34.22, "VASP_eV": {"P and Cr at 400 eV": 21.02, "P and Cr_pv at 400 eV": 23.82, "P_h and Cr_sv_GW at 900 eV": 31.34}, "error_in_%": {"P and Cr at 400 eV": -38.6, "P and Cr_pv at 400 eV": -30.4, "P_h and Cr_sv_GW at 900 eV": -8.4}}, {"distance_Å": 1.2, "all_electrons_eV": 20.14, "VASP_eV": {"P and Cr at 400 eV": 14.32, "P and Cr_pv at 400 eV": 15.47, "P_h and Cr_sv_GW at 900 eV": 19.29}, "error_in_%": {"P and Cr at 400 eV": -28.9, "P and Cr_pv at 400 eV": -23.2, "P_h and Cr_sv_GW at 900 eV": -4.2}}, {"distance_Å": 1.3, "all_electrons_eV": 10.81, "VASP_eV": {"P and Cr at 400 eV": 8.697, "P and Cr_pv at 400 eV": 9.141, "P_h and Cr_sv_GW at 900 eV": 10.6}, "error_in_%": {"P and Cr at 400 eV": -19.5, "P and Cr_pv at 400 eV": -15.4, "P_h and Cr_sv_GW at 900 eV": -1.9}}, {"distance_Å": 1.4, "all_electrons_eV": 4.391, "VASP_eV": {"P and Cr at 400 eV": 3.939, "P and Cr_pv at 400 eV": 4.062, "P_h and Cr_sv_GW at 900 eV": 4.357}, "error_in_%": {"P and Cr at 400 eV": -10.3, "P and Cr_pv at 400 eV": -7.5, "P_h and Cr_sv_GW at 900 eV": -0.8}}, {"distance_Å": 1.5, "all_electrons_eV": 0.12, "VASP_eV": {"P and Cr at 400 eV": 0.215, "P and Cr_pv at 400 eV": 0.2, "P_h and Cr_sv_GW at 900 eV": 0.121}}, {"distance_Å": 1.6, "all_electrons_eV": -2.627, "VASP_eV": {"P and Cr at 400 eV": -2.447, "P and Cr_pv at 400 eV": -2.488, "P_h and Cr_sv_GW at 900 eV": -2.611}}, {"distance_Å": 1.8, "all_electrons_eV": -5.21, "VASP_eV": {"P and Cr at 400 eV": -5.145, "P and Cr_pv at 400 eV": -5.116, "P_h and Cr_sv_GW at 900 eV": -5.183}}, {"distance_Å": 2.0, "all_electrons_eV": -5.648, "VASP_eV": {"P and Cr at 400 eV": -5.644, "P and Cr_pv at 400 eV": -5.578, "P_h and Cr_sv_GW at 900 eV": -5.62}}]}, "notes_on_the_results": {"doubts": ["At 1.1 Å a coupled-cluster amplitude is over 0.25, so one determinant describes the pair poorly, and MP2 and CCSD(T) are less sure there."]}, "run_times": ["a free atom's levels in PySCF, in r²SCAN and then Hartree–Fock, to choose its frozen core, 2 runs (1 atoms): 3 to 7 s each on 16 vCPUs (AMD EPYC).", "all-electron runs of a free atom in PySCF: a search of its configurations in r²SCAN, and then LDA, PBE0, ωB97M-V, Hartree–Fock, MP2 and CCSD(T), 2 runs (1 atoms): 10 to 54 s each on 16 vCPUs (AMD EPYC).", "all-electron runs of the pair at each distance in PySCF: a search of its configurations in r²SCAN, and then LDA, PBE0, ωB97M-V, Hartree–Fock, MP2 and CCSD(T) (2 atoms): 5,535 s on 16 vCPUs (AMD EPYC).", "a search of the pair's configurations, in all-electron Hartree–Fock in PySCF (2 atoms): 283 s on 16 vCPUs (AMD EPYC).", "all-electron runs of a free atom in PySCF, from each high-spin filling of its s and d orbitals: r²SCAN, LDA, PBE0, ωB97M-V, Hartree–Fock, MP2 and CCSD(T) (1 atoms): 102 s on 16 vCPUs (AMD EPYC).", "all-electron r²SCAN single points without spin in PySCF, of the pair and its atoms (2 atoms): 109 s on 16 vCPUs (AMD EPYC)."]}